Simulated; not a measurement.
{"formula": "Y4MgAl2", "space_group": "R-3m", "property": "magnetic ordering temperature, exchange couplings and magnons", "method": {"name": "r²SCAN linear response, with a classical Monte Carlo", "program": "The DFT code and UppASD 6.0.2"}, "notes": ["The spins are turned slightly, with all the electrons free to relax, and the energy is mapped on E = −Σ J e·e over pairs of unit vectors, so a positive J favours parallel spins.", "The response is on a k-mesh of 256 points, with 152 empty bands and a smearing of 0.1 eV.", "The model leaves out anisotropy, which can hold a collinear order against a small gain.", "The Curie–Weiss temperature is much rougher than an ordering temperature, and can have the wrong sign where couplings compete.", "A coupling's neighbours are the number of such pairs that an atom of its first site has, on average.", "An element's sites are numbered as they come in the structure."], "caution": "Some of these results are doubtful; see the notes after them.", "structure": {"cell": {"a": 5.142, "c": 24.755}, "sites": [["Y", "6c", 0, 0, 0.1315], ["Y", "6c", 0, 0, 0.3847], ["Mg", "3a", 0, 0, 0], ["Al", "6c", 0, 0, 0.2556]], "relaxed_in": "r²SCAN", "starting_structure": "a calculated one from the Alexandria database"}, "values": {"neel_temperature_K": 40, "mean_field_temperature_K": 117, "curie_weiss_temperature_K": 114, "model_keeps_the_order": false, "magnon_bandwidth_meV": null, "mean_spins_with_what_they_induce_μB": {"Y1": 0.49}, "chief_couplings": [{"pair": "Y1–Y1", "distance_Å": 3.44, "neighbours": 3, "spins": "parallel", "J_meV": 9.2}, {"pair": "Y1–Y1", "distance_Å": 5.14, "neighbours": 6, "spins": "parallel", "J_meV": 1.4}, {"pair": "Y1–Y1", "distance_Å": 6.19, "neighbours": 3, "spins": "parallel", "J_meV": -0.8}, {"pair": "Y1–Y1", "distance_Å": 8.04, "neighbours": 6, "spins": "parallel", "J_meV": -0.6}, {"pair": "Y1–Y1", "distance_Å": 8.3, "neighbours": 6, "spins": "opposed", "J_meV": 0.36}, {"pair": "Y1–Y1", "distance_Å": 10.42, "neighbours": 3, "spins": "opposed", "J_meV": -0.7}]}, "ground_state": {"method": "r²SCAN", "program": "dft", "energy_above_hull_meV_per_atom": 81, "magnetic_order": "antiferromagnetic", "kind_of_order_is_decided_in_this_method": false}, "notes_on_the_results": {"notes": ["No d or f shell in it has a moment of over 0.25 μB, so the model takes the atoms with the largest moments for its spins. Such moments needn't act as rigid spins, so its temperatures may be far off.", "In this calculation it is a metal.", "All of one atom's couplings add up to: Y1 +30.0 meV. In such a sum each counts as positive where it favours this order. The model fades them out between 7 and 14 Å, and each sum is of the faded ones, though the chief couplings are given whole. In the model, parallel spins lie 0.33 meV per spin above this order, with the structure held.", "Cooled in UppASD, the model ends in a spiral or canted state, 0.06 meV per spin below this order. That gain is 0.4% of the cooled state's energy. In that state the Y1–Y1 pairs at 8.30 Å that are opposed in this order have a mean cosine of −0.36, and the Y1–Y1 pairs at 10.17 Å that are opposed in this order have a mean cosine of −0.50.", "In a classical Monte Carlo (UppASD) the cooled state orders at 40 K, against 117 K in mean field. That state isn't the collinear order that was calculated, but is nearly level with it and has no net moment either, so its temperatures are taken for the crystal's. Moments this small change their size as they turn, which the model leaves out, so the temperatures may be wrong by a factor of two or more.", "The remaining notes are on the crystal's structure and ground state.", "The magnetic order is undecided, since the lowest states are too close to rank with confidence. Only some starts reach its moments, and DFT often gives such a metal moments that the real one lacks, so this one's may not be real."]}, "run_times": {"this_property": ["r²SCAN single point (14 atoms, 49 k-points, spin-polarised, light settings): 18 s on 4 vCPUs (Intel Xeon).", "r²SCAN single point with exchange couplings (14 atoms, 256 k-points, spin-polarised): 42 min on 16 vCPUs (Intel Xeon).", "UppASD, classical Heisenberg Monte Carlo temperature scan with the model's ground state (4 spins and 248 couplings per cell, supercells of some thousands of spins): 57 s on 16 vCPUs (AMD EPYC).", "Together these used 11 vCPU-hours."]}}